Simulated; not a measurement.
{"material": "amorphous SiO₂/largely crystalline HfO₂ with an oxide layer of 50% P and 50% W", "family": "dipole layers between amorphous silica and largely crystalline hafnia", "design": {"dopant": "W", "codopant": "P", "share": 50}, "added_cations_1e14_per_cm2": {"P": 3.63, "W": 3.63}, "method": "Learned potentials made this structure. NEP89 quenched the two films, and PET-MAD relaxed them, and then, with every mass set to 25 u, melted the middle of the stack at 5000 K, held it at 3200 K for 4.5 ps, cooled it to 1400 K in 9 ps and then to 100 K, and relaxed it. r²SCAN at 500 eV (PAW, Γ point, dipole correction) then relaxed it for up to 12 steps, towards 0.12 eV/Å. Atoms tagged 0 stayed where the potentials put them, and those tagged 2 moved as one body. The undoped stacks' and crystalline oxides' values were calculated beforehand in the DFT code, with the same PAW files. A threshold shift is the vacuum step of a blank, which is the same stack with a layer of HfO₂, less this stack's. In trials with P alone, no chain of bonds joined the silica to the hafnia in 3 of 16 cells. The shift of such a cell is that of two separate faces with the oxide between them, and not of a bonded gate stack.", "check_against_measurements": "This method missed its check: for six elements, differences between mean shifts were 0.32 V off, where 0.25 was allowed and predicting no change gives 0.44. That supports a large change's direction, and not its size. The other quantities are unchecked. No measured shift was compared for P. No measured shift was compared for W.", "limits": "There is no silicon channel, gate metal or fixed charge, and the layer was put at the interface by hand. The potentials have no explicit long-range electrostatics. PET-MAD's energies favour large dipoles more than r²SCAN's do, so it probably exaggerates differences between layers. The slab's free faces can set its gap. The melt's height is fixed by an assumed volume for each oxide, which the added thickness mostly repeats.", "note": "This is one small glass. Its step scatters from glass to glass by 0.6 to 1.2 V, depending on the layer, so only the mean of many is a prediction. A state's shares are as the DFT code divides it among the atoms, and another division would give other shares.", "zero_of_the_shifts": "The blank only adds HfO₂ to HfO₂, which should shift nothing, yet its vacuum step lies 0.26 ± 0.05 V from that of the stack with no layer, for an unknown cause. So the zero of these shifts is unsure by about that much, and those from the blank were mostly more negative than the measured ones.", "threshold_shift_of_all_cells_V": {"mean": -0.335, "standard_error": 0.097, "cells": 124, "mean_from_the_stack_with_no_layer": -0.058}, "r2SCAN": {"vacuum_step_hafnia_less_silica_eV": -1.626, "slab_gap_eV": 2.639, "highest_filled_state_shares": {"Si": 0.0, "O": 0.96, "Hf": 0.02, "P": 0.01, "W": 0.01}, "lowest_empty_state_shares": {"Si": 0.01, "O": 0.38, "Hf": 0.03, "P": 0.0, "W": 0.57}, "threshold_shift_V": 0.233, "largest_force_left_eV_per_angstrom": 0.602, "dopants": {"P": {"effective_coordination_number": 3.88, "oxygen_bond_angstrom": 1.532, "share_of_its_oxygens_on_Si": 0.12, "share_of_its_oxygens_on_Hf": 0.81}, "W": {"effective_coordination_number": 4.29, "oxygen_bond_angstrom": 1.828, "share_of_its_oxygens_on_Si": 0.06, "share_of_its_oxygens_on_Hf": 0.71}}, "Si_O_Si_bridges": 46, "oxygens_on_one_Si": 4, "O_O_bonds": 0}, "structure_from_the_learned_potentials": {"cell_angstrom": [10.5, 10.5, 30.0], "elements": "Si O O O O O O O O O Si Si O Si O O O O O Si O O Si Si Si O O Si O O O O O Si Si Si Si O O O Si O Si O O Si O Si O O O O O O O Si Si O O Si O Si Si O O Si O O O O O Si Hf Hf O Hf Hf O O O Hf O Hf O O O O O O O O O O O Hf Hf O O O O O O O O O O O Hf O O O Hf O Hf Hf O Hf O O Hf O Hf Hf O O Hf O O Hf O O Hf Hf O Hf O O O Hf O Hf O O Hf O O O P P O O P O O W W O O O O O W O O W O O O O O O O O P", "tags": "010010000000111110100001100110100011110101010110101010110010011000011110111212122212222222211122112221121221121212111212122211122111212111121221111111111111111111111111111111", "positions_angstrom": [[1.001, 0.464, 6.023], [0.852, 9.352, 9.918], [0.733, 9.462, 5.397], [10.414, 1.648, 5.682], [2.815, 9.18, 11.708], [9.079, 9.995, 8.361], [3.467, 5.588, 7.236], [7.79, 6.24, 5.035], [2.524, 7.428, 5.41], [0.857, 7.606, 7.348], [3.625, 1.691, 6.487], [9.263, 5.832, 5.618], [8.825, 1.822, 12.212], [4.333, 9.635, 11.667], [5.964, 2.294, 12.081], [7.766, 4.138, 11.972], [7.162, 6.569, 11.339], [1.061, 4.887, 7.585], [3.531, 9.183, 17.866], [0.24, 6.236, 7.978], [2.949, 3.075, 6.974], [9.174, 3.035, 7.715], [0.988, 7.881, 5.746], [7.005, 5.028, 10.888], [1.967, 3.836, 10.915], [4.939, 6.402, 5.087], [7.831, 2.153, 5.657], [9.632, 2.177, 10.841], [0.06, 6.291, 9.647], [4.55, 7.909, 7.168], [4.936, 2.227, 9.663], [6.599, 3.22, 7.715], [0.977, 0.293, 7.629], [2.572, 4.368, 7.848], [7.476, 2.697, 12.659], [0.072, 10.387, 8.929], [0.352, 6.261, 11.298], [7.434, 8.998, 10.213], [10.41, 6.859, 5.026], [5.391, 8.434, 11.838], [3.802, 6.824, 6.202], [8.281, 2.439, 9.93], [9.294, 2.764, 6.091], [7.701, 4.827, 9.421], [5.089, 1.95, 5.819], [6.409, 7.842, 10.741], [2.577, 4.02, 9.409], [7.906, 3.385, 8.692], [0.451, 3.169, 11.015], [3.947, 0.714, 7.72], [7.316, 2.571, 16.819], [9.305, 6.053, 7.242], [10.374, 1.04, 10.01], [6.349, 5.993, 7.197], [5.444, 4.531, 10.834], [4.875, 3.022, 11.09], [7.565, 9.588, 8.691], [6.233, 4.165, 5.26], [0.718, 7.711, 11.839], [6.339, 5.727, 5.591], [6.504, 0.295, 8.465], [5.001, 0.759, 8.983], [1.22, 9.176, 11.507], [2.498, 0.951, 5.576], [7.126, 8.416, 7.672], [6.422, 2.822, 6.128], [9.533, 4.225, 5.366], [0.637, 10.155, 12.7], [5.571, 7.275, 9.468], [3.289, 3.1, 11.603], [4.582, 10.284, 10.211], [5.906, 7.376, 7.902], [4.328, 0.001, 19.457], [8.83, 3.35, 20.739], [9.72, 9.707, 15.152], [8.879, 6.989, 24.546], [5.71, 7.862, 20.884], [1.875, 8.243, 22.961], [3.839, 9.087, 21.05], [1.878, 0.268, 23.156], [3.628, 9.655, 23.445], [5.377, 8.243, 22.963], [5.448, 8.703, 16.934], [0.131, 5.839, 24.969], [3.627, 3.032, 24.916], [8.878, 5.516, 23.16], [0.128, 8.279, 24.918], [5.376, 2.993, 22.96], [7.124, 3.031, 24.916], [7.127, 8.282, 24.921], [3.629, 0.592, 24.97], [3.684, 1.378, 21.052], [3.636, 4.18, 21.303], [0.513, 10.092, 21.43], [3.628, 4.404, 23.445], [0.128, 9.654, 23.448], [2.517, 6.755, 20.609], [9.653, 5.903, 12.389], [0.128, 3.031, 24.914], [7.127, 0.592, 24.974], [1.878, 2.994, 22.96], [2.178, 10.424, 19.605], [0.156, 4.117, 21.333], [3.628, 5.841, 24.972], [3.119, 4.89, 18.637], [8.877, 8.243, 22.963], [5.38, 0.268, 23.156], [8.116, 4.035, 15.646], [5.974, 1.116, 20.011], [5.377, 5.518, 23.156], [10.358, 7.17, 21.282], [7.127, 9.654, 23.45], [8.468, 9.615, 17.869], [1.879, 6.988, 24.543], [7.709, 10.364, 19.554], [6.678, 5.117, 17.07], [5.517, 2.04, 16.929], [8.877, 0.267, 23.16], [1.77, 2.802, 19.552], [5.378, 1.739, 24.543], [1.552, 7.962, 16.247], [8.878, 1.74, 24.545], [5.377, 6.989, 24.546], [7.126, 5.842, 24.97], [0.818, 8.399, 18.818], [1.727, 1.291, 20.979], [9.224, 6.704, 17.745], [0.128, 0.592, 24.97], [1.879, 1.741, 24.543], [8.98, 8.948, 20.371], [8.781, 1.521, 20.048], [1.674, 8.513, 20.7], [7.126, 4.405, 23.445], [6.847, 9.486, 21.375], [0.129, 4.405, 23.444], [5.726, 0.153, 17.556], [7.009, 3.86, 21.348], [5.43, 3.539, 18.961], [8.904, 8.25, 16.448], [1.88, 5.519, 23.153], [1.888, 4.95, 20.378], [3.624, 8.282, 24.915], [8.877, 2.993, 22.961], [5.225, 2.888, 20.838], [7.677, 6.953, 21.181], [7.456, 2.766, 14.238], [4.586, 0.092, 12.984], [8.962, 7.764, 21.3], [4.131, 0.147, 14.479], [2.6, 0.242, 14.443], [3.661, 1.573, 18.086], [9.274, 5.847, 13.953], [7.766, 5.636, 14.295], [5.806, 8.863, 19.154], [5.209, 5.301, 18.042], [2.739, 3.182, 17.881], [1.651, 5.302, 11.525], [0.092, 1.729, 14.504], [4.555, 9.37, 15.203], [9.696, 7.122, 14.678], [7.05, 8.08, 16.046], [0.624, 0.141, 14.557], [9.559, 4.322, 17.083], [1.15, 0.099, 16.576], [1.751, 9.138, 17.467], [1.555, 3.092, 16.688], [9.861, 4.536, 14.492], [4.63, 6.813, 17.186], [5.55, 6.161, 19.605], [8.718, 4.784, 19.35], [0.571, 5.365, 18.819], [4.263, 3.783, 16.795], [4.762, 1.371, 15.121], [9.663, 5.304, 18.233]]}, "structure_after_r2SCAN": {"cell_angstrom": [10.5, 10.5, 30.0], "elements": "Si O O O O O O O O O Si Si O Si O O O O O Si O O Si Si Si O O Si O O O O O Si Si Si Si O O O Si O Si O O Si O Si O O O O O O O Si Si O O Si O Si Si O O Si O O O O O Si Hf Hf O Hf Hf O O O Hf O Hf O O O O O O O O O O O Hf Hf O O O O O O O O O O O Hf O O O Hf O Hf Hf O Hf O O Hf O Hf Hf O O Hf O O Hf O O Hf Hf O Hf O O O Hf O Hf O O Hf O O O P P O O P O O W W O O O O O W O O W O O O O O O O O P", "tags": "010010000000111110100001100110100011110101010110101010110010011000011110111212122212222222211122112221121221121212111212122211122111212111121221111111111111111111111111111111", "positions_angstrom": [[1.001, 0.464, 6.023], [0.889, 9.333, 9.853], [0.733, 9.462, 5.397], [10.414, 1.648, 5.682], [2.858, 8.66, 11.456], [9.079, 9.995, 8.361], [3.467, 5.588, 7.236], [7.79, 6.24, 5.035], [2.524, 7.428, 5.41], [0.857, 7.606, 7.348], [3.625, 1.691, 6.487], [9.263, 5.832, 5.618], [8.839, 1.776, 12.189], [4.285, 9.364, 11.402], [5.934, 2.184, 12.106], [7.668, 4.04, 12.086], [7.187, 6.482, 11.377], [1.061, 4.887, 7.585], [4.2, 8.829, 17.087], [0.24, 6.236, 7.978], [2.949, 3.075, 6.974], [9.174, 3.035, 7.715], [0.988, 7.881, 5.746], [6.999, 4.941, 10.941], [1.992, 3.845, 10.902], [4.939, 6.402, 5.087], [7.831, 2.153, 5.657], [9.664, 2.172, 10.825], [0.072, 6.327, 9.593], [4.55, 7.909, 7.168], [4.891, 2.061, 9.754], [6.599, 3.22, 7.715], [0.977, 0.293, 7.629], [2.572, 4.368, 7.848], [7.434, 2.548, 12.661], [0.075, 10.378, 8.916], [0.416, 6.273, 11.186], [7.479, 8.949, 10.202], [10.41, 6.859, 5.026], [5.462, 8.346, 11.807], [3.802, 6.824, 6.202], [8.3, 2.428, 9.928], [9.294, 2.764, 6.091], [7.716, 4.794, 9.477], [5.089, 1.95, 5.819], [6.491, 7.763, 10.728], [2.609, 3.975, 9.395], [7.906, 3.385, 8.692], [0.468, 3.193, 10.988], [3.947, 0.714, 7.72], [8.386, 1.908, 16.613], [9.305, 6.053, 7.242], [10.408, 1.03, 10.004], [6.349, 5.993, 7.197], [5.449, 4.422, 10.826], [4.848, 2.932, 11.122], [7.565, 9.588, 8.691], [6.233, 4.165, 5.26], [0.501, 7.752, 11.809], [6.339, 5.727, 5.591], [6.504, 0.295, 8.465], [4.982, 0.665, 8.959], [1.298, 9.082, 11.41], [2.498, 0.951, 5.576], [7.126, 8.416, 7.672], [6.422, 2.822, 6.128], [9.533, 4.225, 5.366], [1.055, 10.243, 12.562], [5.631, 7.206, 9.467], [3.273, 3.085, 11.624], [4.506, 9.974, 9.942], [5.906, 7.376, 7.902], [5.195, -0.397, 18.656], [9.805, 2.895, 20.089], [10.162, 9.387, 14.661], [9.828, 6.511, 23.833], [6.58, 7.473, 20.128], [2.824, 7.766, 22.248], [4.729, 8.73, 20.398], [2.828, -0.209, 22.443], [4.577, 9.178, 22.732], [6.327, 7.766, 22.25], [6.07, 8.338, 16.124], [1.08, 5.362, 24.256], [4.577, 2.555, 24.203], [9.827, 5.039, 22.447], [1.077, 7.801, 24.205], [6.326, 2.515, 22.247], [8.073, 2.554, 24.202], [8.076, 7.804, 24.208], [4.578, 0.114, 24.257], [4.598, 0.957, 20.301], [4.589, 3.727, 20.616], [1.474, 9.649, 20.737], [4.577, 3.926, 22.732], [1.077, 9.176, 22.735], [3.554, 6.343, 19.954], [9.726, 5.636, 12.109], [1.078, 2.553, 24.201], [8.076, 0.114, 24.261], [2.828, 2.516, 22.247], [3.035, 10.048, 18.867], [1.14, 3.632, 20.641], [4.578, 5.364, 24.259], [4.012, 4.513, 17.952], [9.826, 7.766, 22.25], [6.329, -0.21, 22.443], [9.138, 3.311, 15.353], [6.895, 0.654, 19.226], [6.326, 5.04, 22.444], [11.287, 6.712, 20.58], [8.077, 9.176, 22.737], [9.242, 9.187, 17.271], [2.829, 6.511, 23.83], [8.681, 10.014, 18.936], [7.617, 4.487, 16.617], [6.489, 1.697, 16.147], [9.826, -0.21, 22.448], [2.727, 2.427, 18.842], [6.328, 1.261, 23.83], [1.993, 7.932, 15.562], [9.827, 1.262, 23.832], [6.327, 6.511, 23.833], [8.076, 5.365, 24.257], [1.71, 7.924, 18.23], [2.645, 0.908, 20.276], [10.008, 6.364, 17.297], [1.078, 0.114, 24.257], [2.828, 1.263, 23.83], [9.94, 8.562, 19.727], [9.85, 1.073, 19.427], [2.662, 8.078, 20.044], [8.076, 3.927, 22.732], [7.746, 9.06, 20.624], [1.078, 3.927, 22.731], [6.456, -0.256, 16.675], [7.952, 3.357, 20.631], [6.161, 3.038, 18.256], [9.558, 7.791, 15.901], [2.83, 5.041, 22.44], [2.869, 4.55, 19.71], [4.573, 7.805, 24.202], [9.826, 2.515, 22.248], [6.154, 2.416, 20.123], [8.597, 6.551, 20.436], [7.493, 2.417, 14.28], [4.353, 0.046, 12.528], [9.899, 7.326, 20.575], [4.401, -0.081, 14.081], [2.917, -0.006, 14.499], [4.523, 1.149, 17.314], [9.808, 5.389, 13.668], [8.462, 5.084, 14.355], [6.469, 8.418, 18.374], [6.073, 4.873, 17.389], [3.698, 2.783, 17.156], [1.758, 5.378, 11.407], [0.088, 1.58, 14.597], [4.997, 9.075, 14.494], [10.403, 6.629, 14.315], [7.74, 7.76, 15.352], [0.917, 0.087, 14.463], [10.568, 4.049, 16.536], [1.37, -0.112, 16.4], [2.374, 8.925, 16.912], [2.45, 2.66, 16.017], [10.55, 4.069, 13.866], [5.531, 6.335, 16.455], [6.428, 5.723, 18.948], [9.67, 4.377, 18.781], [1.494, 5.122, 18.265], [5.157, 3.434, 16.069], [5.177, 1.084, 14.601], [10.584, 5.011, 17.718]]}, "run_times": ["melt and quench of 2 cells with the learned potential PET-MAD, 64 runs (174 atoms): 2,220 to 6,675 s each on 4 vCPUs (AMD EPYC, Intel Xeon).", "r²SCAN relaxation, 128 runs (174 atoms): 137 to 687 s each on 16 vCPUs (AMD EPYC, Intel Xeon).", "HSE06 single point, 4 runs (174 atoms): 412 to 804 s each on 16 vCPUs (AMD EPYC, Intel Xeon)."]}